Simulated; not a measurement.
{"property": "XPS core-level shifts at a defect", "host": "silicon", "formula": "Si", "space_group": "Fd-3m", "defect": "In on a site of Si next to Pt on a site of Si", "symbol": "In_Si–Pt_Si(+1)", "charge": 1, "series": ["Core-level shifts of In in silicon", "Core-level shifts of the host's atoms around a guest on a site of Si next to Pt on a site of Si in silicon"], "method": "Every value is calculated by DFT, and not measured, in the plane-wave PAW program VASP 6.6.1. The cell has 216 sites, on a lattice from r²SCAN in our DFT code, with one mean-value k-point, a cutoff of 320 eV and the PAW files In_d, Pt and Si_GW. The start is the lowest state of this charge in an earlier search of many sites, shapes and spins, in r²SCAN and HSE06. Its relaxation is in the meta-GGA r²SCAN, as a closed shell. That state's bonds, charges and core levels are used to choose at most three atoms, within 5.5 Å of the defect. On that structure, r²SCAN, the screened hybrid HSE06 and the GGA PBEsol give each one's binding energy as the difference of two total energies (ΔSCF), without and with a whole core hole. Its electron leaves the cell, the valence electrons relax, and the atoms and the other core electrons are held. The hole has no spin, and there is no spin–orbit coupling. Such an energy holds a constant of the PAW file, so only its shift is given, from a reference in the same supercell. Our own code aligns each cell with the perfect one by its far atoms' core levels, and takes out the potential of a charged defect's images, as Kumagai and Oba's point charges (Phys. Rev. B 89, 195205) in the crystal's calculated static permittivity. The warm-ups start from neutral atoms' density, which in a charged cell draws a harmless warning from VASP's mixer (BRMIX).", "definitions": "A positive shift is to a higher binding energy. It's that between two peaks of one sample, with one Fermi level, in the limit of few defects. A defect that moves the Fermi level also moves all the peaks together, which isn't counted. A charged defect's own potential is counted, with no screening by free carriers or by a nearby defect of the other sign. The initial-state part is from the Kohn–Sham core level in the ground state, and the screening part is the rest, which is negative where the electrons screen the hole better than at the reference. The final state is the one that an SCF with a closed shell reached, and there are no satellites, widths or intensities. Few atoms lie beside a dilute defect, so a shift doesn't show that its peak could be seen. A small v is a vacancy.", "lab_check": "This method missed its lab check, whose mark was a mean miss of 25%. On 36 shifts of a host's atom with one or two known bonds changed, r²SCAN's mean miss was 0.63 eV, or 56% of the measured shifts' mean size (59% in HSE06 and 52% in PBEsol). Of the 34 that were measured at 0.3 eV or more, it gave 33 the right sign and 1 almost no shift, but it gave the smaller shift of Si–H in silicon the wrong sign. All are lines of O, C, Si, Ge or As, so no metal's line was checked, and none was measured at a lone defect in a bulk crystal. They are of the same bond at a surface, at an interface or in a film, where its strain, screening and charge differ. Our shift was too large in 13 of the 14 where our defect was charged (mostly O–H), and too small in 15 of the 22 where it was neutral. On 6 shifts between two forms of a guest, mostly in heavily doped or implanted samples, r²SCAN's mean miss was 2.55 eV (89%), with every sign right. Most of that miss is from two shifts in SiO₂ between forms of opposite charge, which it made about 2.5 times too large.", "known_error": "In our tests in r²SCAN, a cell about twice as large moved 35 shifts at 16 charged defects by a mean 0.02 eV (1.5% of their mean size) and at most 0.08, and 12 shifts at 6 neutral ones by a mean 0.04 eV (6%) and at most 0.15, at a deep defect in silicon. A cutoff of 600 eV with harder PAW files for the light elements moved 20 shifts by a mean 0.01 eV (0.7%). Like atoms' core levels in the perfect cells differ by up to 0.04 eV, and mostly by under 0.01, so a shift of under 0.1 eV means little. Searching 61 defects again, with three times the random moves, found a lower state at 7 of their 183 stable charges (4%).", "notes": ["Of the reference Pt_Si(0): In the search for starts, another spin was too close to this closed shell to tell which is lower.", "With one k-point, atoms that should be alike beside a deep defect in silicon can differ in their places and shifts, and the most shifted of them is the one given. ", "In our tests on a few gas molecules, the frozen core of this PAW file for Si made Si 2p shifts about 10% larger than all-electron ΔSCF's in PySCF with bonds to F or Cl, and about 20% with bonds to O."], "lines": [{"line": "Pt 4f", "atom": "Pt1", "which": "the defect's own Pt", "neighbours_in_r²SCAN": "3 Si at 2.34 Å and 1 In at 2.62 Å", "against": "the line of Pt_Si(0) in the same crystal", "no_value": {"r²SCAN": "With the core hole, the far atoms feel about half of the usual charge or less, by a rough test of ours. So unless a filled defect level is only polarised, the valence band may have given the defect much of an electron, leaving a hole spread over the cell, whose energy this cell can't give."}}, {"line": "In 3d", "atom": "In2", "which": "the defect's own In", "neighbours_in_r²SCAN": "3 Si at 2.54 Å and 1 Pt at 2.62 Å", "against": "the line of In_Si(-1) in the same crystal", "shift_eV": {"r²SCAN": 1.04, "HSE06": 1.12, "PBEsol": 0.92}, "agreement_between_methods": "The three methods agree on the sign. They span 0.20 eV, or 19% of their mean size.", "parts_in_r²SCAN_eV": {"initial_state": 1.09, "screening": -0.05}, "alignment_and_images_included_in_r²SCAN_eV": 0.41, "reference_sites_in_r²SCAN": [{"neighbours": "4 Si at 2.52 Å"}]}, {"line": "Si 2p", "atom": "Si3", "which": "the Si whose bonds the defect changes most, or one of several such, which is on or near a site of its own, 2.3 Å from the nearest part of the defect", "neighbours_in_r²SCAN": "1 Pt at 2.34 Å and 3 Si at 2.36 to 2.37 Å", "against": "the line of Si in the perfect crystal", "note": "With the hole the lowest empty level lies only 0.16 eV in r²SCAN and 0.11 eV in PBEsol above the highest filled one, at this k-point, and the far atoms feel only part of the charge that they do of a hole in the perfect crystal (55% in r²SCAN, 68% in HSE06 and 54% in PBEsol). So some charge may have fallen towards that hole, or another final state may lie close by, and this shift is less sure.", "shift_eV": {"r²SCAN": 0.47, "HSE06": 0.58, "PBEsol": 0.41}, "agreement_between_methods": "The three methods agree on the sign. They span 0.17 eV, or 35% of their mean size.", "parts_in_r²SCAN_eV": {"initial_state": 0.64, "screening": -0.17}, "alignment_and_images_included_in_r²SCAN_eV": 0.21, "reference_sites_in_r²SCAN": [{"neighbours": "4 Si at 2.36 Å"}]}], "structure_in_r²SCAN": {"shape": "One Pt lies on a 4-fold site of Si, with 3 Si at 2.34 Å and 1 In at 2.62 Å. One In lies on a 4-fold site of Si, with 3 Si at 2.54 Å and 1 Pt at 2.62 Å. Those two atoms are 2.62 Å apart.", "largest_force_eV_per_Å": 0.03, "triplet_above_the_closed_shell_at_this_structure_and_k_point_eV": 0.61, "nearest_and_most_shifted_atoms": {"columns": "atom, x, y and z (Å from the defect's middle), and initial-state shift (eV; In 3d, Pt 4f and Si 2p) from its own site in the perfect crystal, or for one of the defect's own atoms from its reference", "rows": ["Pt1 0.771 -0.748 0.748 +0.18", "In2 -0.771 0.749 -0.748 +1.09", "Si3 -0.700 -2.030 2.032 +0.64", "Si4 2.037 0.713 2.069 +0.56", "Si5 2.038 -2.069 -0.713 +0.56", "Si6 -2.176 2.166 0.821 +0.04", "Si7 -2.176 -0.821 -2.166 +0.04", "Si8 0.807 2.159 -2.159 +0.02", "Si9 3.387 -0.680 3.399 +0.27", "Si10 3.387 -3.399 0.680 +0.27", "Si11 0.670 -3.389 3.389 +0.26", "Si12 -3.447 3.439 -0.690 +0.23", "Si13 -3.447 0.690 -3.439 +0.23", "Si14 -0.693 3.438 -3.438 +0.20", "Si15 3.376 2.060 0.648 +0.30", "Si16 3.376 -0.648 -2.060 +0.30", "Si17 0.630 -3.399 -2.070 +0.30", "Si18 0.630 2.070 3.399 +0.30", "Si19 -2.065 -3.384 0.640 +0.30"]}, "references": {"In_Si(-1)": "One In lies on a 4-fold site of Si, with 4 Si at 2.52 Å.", "Pt_Si(0)": "One Pt lies on a 4-fold site of Si, with 4 Si at 2.33 to 2.35 Å."}, "primitive_cell_Å": ["0.0000 2.7221 -2.7221", "-2.7221 -2.7221 0.0000", "0.0000 2.7221 2.7221"], "supercell_matrix": [[-3, -6, -3], [-3, 0, 3], [-3, 0, -3]], "nearest_image_Å": 16.3}, "run_times": ["r²SCAN relaxation in VASP, with core levels and a triplet's single point, 3 runs (216 atoms): 749 to 1,654 s each on 16 vCPUs (AMD EPYC, Intel Xeon).", "r²SCAN relaxation of the perfect cell in VASP, with core levels and Bader charges (216 atoms): 466 s on 16 vCPUs (AMD EPYC).", "r²SCAN single point in VASP, and its Bader charges in critic2 (216 atoms): 447 s on 16 vCPUs (Intel Xeon).", "r²SCAN single points without a core hole and with each, in VASP, from a semilocal warm-up, 4 runs (216 atoms): 386 to 2,796 s each on 16 vCPUs (AMD EPYC, Intel Xeon).", "HSE06 single point without a core hole, in VASP, from a semilocal warm-up, 3 runs (216 atoms): 1,123 to 1,316 s each on 16 vCPUs (AMD EPYC).", "HSE06 single point with a core hole, in VASP, from a semilocal warm-up, 4 runs (216 atoms): 870 to 1,245 s each on 16 vCPUs (AMD EPYC).", "PBEsol single points without a core hole and with each, in VASP, from a semilocal warm-up, 3 runs (216 atoms): 297 to 983 s each on 16 vCPUs (AMD EPYC).", "PBEsol single point without a core hole, in VASP, from a semilocal warm-up (216 atoms): 156 s on 16 vCPUs (AMD EPYC)."]}